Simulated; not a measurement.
{"formula": "Mg2Pt5Ge", "space_group": "Pbam", "property": "optical response and colour of a metal", "method": {"name": "r²SCAN", "program": "dft", "known_error": "In our tests on 21 metals, its reflectance near 633 nm missed the measured one by 4 percentage points in the median, but by 19 to 28 in copper, TiN and AuAl₂, and in an earlier test by 38 in VN."}, "notes": ["The spectrum is that of independent particles, without local fields or spin–orbit coupling. The free electrons' damping isn't calculated, but taken as 0.1 eV. The transitions between bands are smeared by 0.1 eV, and their lifetimes, which would smooth peaks and dips, are left out.", "A reflectance is a flat surface's at normal incidence, and the colour is that of its mirror reflection in daylight. They and ε are means over polarisations. The film is free-standing and has that mean ε, and the sunlight is AM1.5G. The sphere is far smaller than the wavelength, and a value for a range is a mean over photon energy.", "The lowest plasmon is taken as the first energy at which ε₁ rises through zero with an ε₂ under 2, or under 5 if that zero is sharp. The strongest peak of energy loss can lie far higher. Over 8 eV ε₁ often grazes zero, so the plasmon can be many eV wide, and another zero could have counted. Its energy hasn't been tested against measurement."], "structure": {"cell": {"a": 5.531, "b": 10.789, "c": 4.028}, "sites": [["Mg", "4g", 0.1864, 0.1404, 0], ["Pt", "2b", 0, 0, 0.5], ["Pt", "4g", 0.1995, 0.3923, 0], ["Pt", "4h", 0.0553, 0.7416, 0.5], ["Ge", "2d", 0, 0.5, 0.5]], "relaxed_in": "r²SCAN", "starting_structure": "a calculated one from the Alexandria database"}, "values": {"unscreened_plasma_energy_of_free_electrons_eV": 2.69, "least_unscreened_plasma_energy_over_polarisations_eV": 2.54, "polarisation_of_plasmon_and_onset": "along b", "lowest_plasmon_eV": 19.39, "interband_onset_eV": null, "reflectance_percent": {"450 nm": 61, "550 nm": 67, "633 nm": 68, "650 nm": 68}, "permittivity_at_633_nm": {"ε1": -9.8, "ε2": 37}, "interband_ε2": {"0.5 eV": 29, "0.75 eV": 42, "1 eV": 44, "1.25 eV": 52, "1.5 eV": 49, "2 eV": 35, "3 eV": 13, "5 eV": 6.7}, "plasmonic_quality_−ε1/ε2_at_633_nm": 0.27, "colour_CIELAB": {"L*": 85, "a*": -1, "b*": 5, "C*": 5}, "sunlight_absorbed_by_an_opaque_piece_percent": 36, "daylight_through_a_10_nm_film_percent": 15, "width_of_hyperbolic_range_eV": 0.0, "absorption_of_a_small_sphere_in_water_um2_per_um3": {"400 to 700 nm": 13, "700 to 1350 nm": 2.4}, "mean_interband_ε2_from_800_to_2500_nm": 45}, "ground_state": {"method": "r²SCAN", "program": "dft", "energy_above_hull_meV_per_atom": 0, "magnetic_order": "none"}, "notes_on_the_results": {"notes": ["The free electrons' plasma energy is 2.69 eV (2.6 along a, 2.9 along b and 2.5 along c). The plasmon is given for light polarised along b, where the crystal conducts best. That polarisation's ε₁ first rises through zero at 0.32 eV, but with an ε₂ of 36 that is too damped to count as a plasmon. The lowest zero that is sharp, or has little loss, is the plasmon at 19.39 eV.", "Up to 8 eV, the mean ε₂ of the transitions between bands has a local peak of 52 at 1.2 eV. For light polarised along b, the ε₂ of the transitions between bands is already over 1 at 0.3 eV, the lowest energy that is looked at, so no onset is given. A clear window, in which it stays under 1 just above the plasmon, is looked for only where the plasmon lies under 5 eV.", "At 633 nm, depending on the polarisation, it reflects 66% along a, 71% along b and 66% along c, a contrast of 5 points.", "The absorption of a small sphere of it in water has no strong, clear peak between 0.5 and 5 eV, but rises to 67 μm² per μm³ by 5 eV. The sphere's plasmon needs ε₁ near −3.5 and a small ε₂.", "From 5.93 eV to 6.53 eV, ε₁ is negative for one polarisation and positive for another, and that is the widest of several such stretches. But to count as hyperbolic it has to be larger in size than ε₂ in both, and no such range is 0.05 eV wide. Within that stretch it comes nearest at 6.19 eV, where ε is 0.01 + 6.1i along a, 0.35 + 6.2i along b and −0.36 + 6.7i along c."]}, "run_times": {"this_property": ["r²SCAN single point with independent-particle optics (16 atoms, 240 k-points, 120-point k-mesh for the optics, 250 bands, k·p interpolation between the k-points): 4.3 min on 4 vCPUs (AMD EPYC)."]}}